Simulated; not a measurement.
{"formula": "PdAl4Ge", "space_group": "I4_1/amd", "property": "optical response and colour of a metal", "method": {"name": "r²SCAN", "program": "dft", "known_error": "In our tests on 21 metals, its reflectance near 633 nm missed the measured one by 4 percentage points in the median, but by 19 to 28 in copper, TiN and AuAl₂, and in an earlier test by 38 in VN."}, "notes": ["The spectrum is that of independent particles, without local fields or spin–orbit coupling. The free electrons' damping isn't calculated, but taken as 0.1 eV. The transitions between bands are smeared by 0.1 eV, and their lifetimes, which would smooth peaks and dips, are left out.", "A reflectance is a flat surface's at normal incidence, and the colour is that of its mirror reflection in daylight. They and ε are means over polarisations. The film is free-standing and has that mean ε, and the sunlight is AM1.5G. The sphere is far smaller than the wavelength, and a value for a range is a mean over photon energy.", "The lowest plasmon is taken as the first energy at which ε₁ rises through zero with an ε₂ under 2, or under 5 if that zero is sharp. The strongest peak of energy loss can lie far higher. Over 8 eV ε₁ often grazes zero, so the plasmon can be many eV wide, and another zero could have counted. Its energy hasn't been tested against measurement."], "values": {"unscreened_plasma_energy_of_free_electrons_eV": 3.97, "polarisation_of_plasmon_and_onset": "none, as they are those of the mean ε", "lowest_plasmon_eV": 16.04, "interband_onset_eV": null, "reflectance_percent": {"450 nm": 65, "550 nm": 60, "633 nm": 58, "650 nm": 57}, "permittivity_at_633_nm": {"ε1": 17, "ε2": 34}, "interband_ε2": {"0.5 eV": 29, "0.75 eV": 13, "1 eV": 13, "1.25 eV": 17, "1.5 eV": 21, "2 eV": 35, "3 eV": 23, "5 eV": 6.5}, "colour_CIELAB": {"L*": 82, "a*": 0, "b*": -5, "C*": 5}, "sunlight_absorbed_by_an_opaque_piece_percent": 43, "daylight_through_a_10_nm_film_percent": 11, "width_of_hyperbolic_range_eV": 0.0, "absorption_of_a_small_sphere_in_water_um2_per_um3": {"400 to 700 nm": 7.6, "700 to 1350 nm": 3.2}, "mean_interband_ε2_from_800_to_2500_nm": 17}, "structure": {"origin_choice": 2, "cell": {"a": 6.009, "c": 11.843}, "sites": [["Pd", "4a", 0, 0.75, 0.125], ["Al", "16f", 0.2332, 0, 0], ["Ge", "4b", 0, 0.25, 0.375]], "relaxed_in": "r²SCAN", "starting_structure": "a guess, made by putting other elements into another crystal's structure, and relaxing or resizing it with learned potentials"}, "ground_state": {"method": "r²SCAN", "program": "dft", "energy_above_hull_meV_per_atom": 3, "magnetic_order": "none"}, "notes_on_the_results": {"notes": ["The free electrons' plasma energy is 3.97 eV (4.0 across c and 3.9 along c). The mean ε₁ first rises through zero at 0.83 eV, but with an ε₂ of 15 that is too damped to count as a plasmon. The lowest zero that is sharp, or has little loss, is the plasmon at 16.04 eV.", "Up to 8 eV, the mean ε₂ of the transitions between bands has a local peak of 38 at 2.5 eV. It is already over 1 at 0.3 eV, the lowest energy that is looked at, so no onset is given. A clear window, in which it stays under 1 just above the plasmon, is looked for only where the plasmon lies under 5 eV.", "Between 0.5 and 5 eV, a small sphere of it in water absorbs with its most prominent peak at 0.82 eV, where its cross-section for each volume is 5.6 μm² per μm³ and ε is −1.0 + 15i for the polarisation that absorbs most. By 5 eV that cross-section has risen further, to 63. The sphere's plasmon needs ε₁ near −3.5 and a small ε₂.", "From 2.47 eV to 2.55 eV, ε₁ is negative for one polarisation and positive for another. But to count as hyperbolic it has to be larger in size than ε₂ in both, and no such range is 0.05 eV wide. Within that stretch it comes nearest at 2.52 eV, where ε is 2.5 + 41i across c and −2.5 + 35i along c."]}, "run_times": {"this_property": ["r²SCAN single point with independent-particle optics (12 atoms, 288 k-points, 144-point k-mesh for the optics, 121 bands, k·p interpolation between the k-points): 83 s on 4 vCPUs (AMD EPYC)."]}}